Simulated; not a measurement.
{"what": "The least recoil energy that knocks AlCl off a surface, as in sputtering and in the ion step of plasma atomic layer etching", "surface": "a rearranged form of amorphous Al₂O₃ with OH, then modified (added HCl: 1 in the cell, or 0.9 per nm²)", "kick": "It's given to the group AlCl, led by its Al, along the outward normal. All its atoms get the same velocity, whereas a real collision usually hits one. Of a recoil of the Al alone, only 43% would be the motion of the group as a whole, so its threshold could be quite different.", "series": "Other records change the material, its ending, the modifier, its coverage, the kicked atoms or the angle.", "method": "Born–Oppenheimer molecular dynamics in plane-wave PAW DFT, with r²SCAN in VASP, a cutoff of 400 eV and no dipole correction. It has Γ alone, Gaussian smearing of 0.08 eV, whose free energy it follows, and the PAW files Al, Cl, H and O.", "search": "The kicked atoms are given one common velocity, and the rest start still, at 0 K. Velocity Verlet moves them on VASP's forces, with no thermostat and a time step that keeps each move under about 0.1 Å. As bonds stretch, the electrons are solved again from spin-polarised starts, and a lower state is taken. A trial near the threshold then goes back to about where that state became the lower. The energy that it still gains is added to the outward motion of the kicked atoms and their ligands. A trial ends once the leading atom has turned back, or has come clear, with whatever it carries, by 2.5 Å more than the covalent radii's sum and at least 4 Å, or by 0.8 Å less once it's over the whole slab and pulled by under 0.2 eV/Å. One that does neither in 1.6 ps or 700 steps, or that nears the slab's next image, counts as not leaving. One that is clear counts as leaving if it has energy to spare. That is its kinetic energy along the normal, less the binding that remains and the numerical drift of the total energy, of which a hot molecule, or one with atoms that weren't kicked, is charged only its rise's share. The binding comes from the slab and the fragment calculated apart, each neutral and as it stands. Kicks are tried until one that takes it off and one that doesn't lie within 6%. That assumes that a stronger kick never does less, which can fail where the atom runs into others or can take them with it. Where that seemed likely, a weaker kick was tried too.", "limits": "This is one site and one direction, and counts only the first flight. What leaves is taken to be neutral, and the electrons stay in their lowest state that was found. Their total spin is free to change, which a real flight may be too quick for, and would then cost more. There are no vibrations, which would spread the threshold, and no spin–orbit coupling, which would lower it for a heavy open-shell atom. It isn't the ion energy at which sputtering begins, since an ion passes on only part of its energy, and that has to be turned outwards.", "check_against_measurements": "Three thresholds in r²SCAN were checked against electron-beam damage. A threshold's largest part is the energy to free an atom, which was checked by 24 elements' cohesive energies, without zero-point or spin–orbit terms. In r²SCAN those are a mean of 0.36 eV (6%) off, and the differences between elements 0.51 eV (25%), of which 94% have the right sign. The three thresholds meet the marks that were set beforehand, and those differences miss theirs, of 20%. Neither check has a surface of this sort, so it's unchecked.", "slab": "Al₃₆ClH₁₅O₆₁, over 111 Å². The slab was cut from a glass that the learned potential PET-MAD-S 1.6 quenched from the melt, and that r²SCAN+rVV10 relaxed to zero stress. Its lower part is held, and carries three split water molecules. That potential placed the water, and annealed the slab, and r²SCAN+rVV10 then chose among several forms. This is one patch of 1.1 nm² of one glass, whose sites differ from each other and from other patches'. All that, and any count in its name, describes the surface as it was first made. A further search with nothing added, on learned potentials and then in DFT, found a rearranged form, which is the start here. Its energy against the first, in eV a cell, is -0.96 in r²SCAN+rVV10, -0.97 in RPBE and -1.06 in rev-vdW-DF2. Back bonds broken: 7 Al–O. New ones: 8 Al–O. It has 2 fewer OH and 1 more H₂O. Some H has gone into the slab, down to 3.7 Å under its top cation. A real surface needn't have this form. The modified layer is the lowest, in r²SCAN+rVV10 in our DFT code, of those that learned potentials proposed after 3,888 trial structures. A plasma leaves a layer that is less ordered, and often thicker. Its lattice is r²SCAN+rVV10's, from our DFT code. Its free atoms were relaxed in r²SCAN in VASP, to a largest force of 0.04 eV/Å.", "threshold_in_r²SCAN": {"eV": 20.0, "between_eV": [19.61, 20.39], "found": "as the middle of those two kicks, to within 2.0%", "the_Al_leaves_just_above_it_as": "AlCl, so stretched that it may come apart", "ratio_to_the_frozen_removal_energy": 1.61}, "doubts": ["Some of these results are doubtful; see the notes after them."], "the_kicked_atoms": {"about": "In r²SCAN, before the kick. Bonds are judged by distance, up to 1.25 times the covalent radii's sum, but none is counted between a compound's cations, and only one for an H on a non-metal. Bader's charges scatter by about 0.1 e between like atoms.", "kicked_mass_Da": 62.4, "depth_of_the_Al_under_the_highest_atom_Å": 2.5, "bonds_to_the_rest_Å": {"Al–O": [1.9, 1.91, 1.91, 1.98]}, "bonds_within_the_group_Å": {"Al–Cl": [2.18]}, "Bader_charges_e": {"the_kicked_Al": 2.49, "the_whole_group": 1.65, "mean_of_the_atoms_that_hold_it": {"O": -1.65}}, "the_slab's_gap_on_these_k_points_eV": 4.46}, "frozen_removal_energy": {"about": "The energy to take the kicked atoms far away with every atom frozen, theirs and the slab's, as single points on the r²SCAN structure. The slab and the free atoms are each neutral, and each the lowest that a few starting spins led to. The other methods start from r²SCAN's electronic states, and only rVV10 has long-range dispersion. Nothing relaxes, so it's more than a desorption energy.", "eV": {"r²SCAN": 12.46, "r²SCAN+rVV10": 12.71, "PBEsol": 11.82, "RPBE": 10.55, "HSE06": 12.53}, "the_methods": "agree that it costs energy", "spread_eV": 2.15, "spread_%_of_r²SCAN's": 17.3, "moments_in_r²SCAN_μB": {"free AlCl": 0, "the slab that is left": 2.0}}, "trials_in_r²SCAN": [{"kick_eV": 17.75, "outcome": "the Al turned back", "kicked_atoms_that_tore_off_the_Al": ["Cl"], "others_that_flew_clear_and_were_taken_out": ["Cl, with 2.41 eV along the normal"], "after_fs": 81, "steps_calculated": 71, "highest_rise_of_the_group's_centre_Å": 3.22, "gained_by_changes_of_spin_state_eV": 0.01, "drift_of_the_total_energy_%_of_the_kick": 0.9}, {"kick_eV": 18.73, "outcome": "the Al turned back", "kicked_atoms_that_tore_off_the_Al": ["Cl"], "others_that_flew_clear_and_were_taken_out": ["Cl, with 2.91 eV along the normal"], "after_fs": 91, "steps_calculated": 74, "highest_rise_of_the_group's_centre_Å": 3.61, "gained_by_changes_of_spin_state_eV": 0.02, "drift_of_the_total_energy_%_of_the_kick": 0.8}, {"kick_eV": 19.61, "outcome": "the Al turned back", "kicked_atoms_that_tore_off_the_Al": ["Cl"], "others_that_flew_clear_and_were_taken_out": ["Cl, with 2.78 eV along the normal"], "after_fs": 138, "steps_calculated": 96, "highest_rise_of_the_group's_centre_Å": 4.06, "gained_by_changes_of_spin_state_eV": 0.01, "drift_of_the_total_energy_%_of_the_kick": 0.5}, {"kick_eV": 20.39, "outcome": "AlCl leaves, and is so stretched that it may come apart", "kicked_atoms_that_tore_off_the_Al": ["Cl"], "after_fs": 113, "steps_calculated": 80, "highest_rise_of_the_group's_centre_Å": 4.76, "kinetic_energy_along_the_normal_eV": 3.28, "binding_that_remains_eV": 0.92, "spare_eV": 2.3, "gained_by_changes_of_spin_state_eV": 0.03, "drift_of_the_total_energy_%_of_the_kick": 0.4}, {"kick_eV": 22.19, "outcome": "AlCl leaves", "after_fs": 89, "steps_calculated": 65, "highest_rise_of_the_group's_centre_Å": 4.86, "kinetic_energy_along_the_normal_eV": 6.04, "binding_that_remains_eV": 0.4, "spare_eV": 5.54, "gained_by_changes_of_spin_state_eV": 0.02, "drift_of_the_total_energy_%_of_the_kick": 0.6}], "the_slowest_flight_that_left": {"about": "In r²SCAN, after the kick of 20.39 eV. The rise, the kinetic energy and the pull are along the normal, for the centre of mass of the kicked atoms with any ligands that hung on them, less any that have broken away. Their moment is that within the PAW spheres, which hold only part of it.", "columns": ["fs", "rise_Å", "kinetic_energy_eV", "the_cell's_potential_energy_eV", "pull_back_eV_per_Å", "moment_μB"], "rows": [[6.83, 0.54, 18.97, 1.39, 5.15, 0.0], [13.87, 1.05, 15.63, 4.29, 7.39, 0.0], [21.32, 1.54, 11.95, 7.15, 7.5, 0.0], [30.93, 2.07, 8.22, 10.07, 6.24, 0.0], [41.42, 2.56, 6.24, 11.83, 2.84, 0.51], [53.42, 3.06, 5.02, 13.16, 1.89, 0.48], [65.42, 3.51, 4.39, 13.99, 0.93, 0.36], [80.42, 4.05, 3.93, 14.79, 0.76, 0.35], [93.92, 4.51, 3.61, 15.23, 0.62, 0.35]], "hardest_pull_eV_per_Å": 7.66, "at_a_rise_of_Å": 1.38, "as_AlCl_comes_clear": {"angle_from_the_normal_deg": 8, "kinetic_energy_of_its_sideways_motion_eV": 0.06, "kinetic_energy_of_its_rotation_and_vibration_eV": 0.13, "kinetic_energy_of_the_slab_eV": 2.02, "largest_move_of_an_atom_of_the_slab_Å": 1.17}}, "tests_of_the_method": {"The frozen removal energy in r²SCAN on a shifted 2×2 mesh": {"eV": 12.47, "difference_eV": 0.01, "difference_%": 0.1}}, "structure": {"about": "In Å, with atoms counted from 0.", "cell": [[10.363, 0.0, 0.0], [-0.074, 10.699, 0.0], [0.0, 0.0, 25.8]], "symbols": ["Al", "Al", "O", "O", "O", "Al", "O", "Al", "O", "O", "O", "Al", "O", "O", "O", "Al", "O", "Al", "Al", "Al", "Al", "O", "O", "O", "O", "Al", "O", "O", "O", "Al", "O", "Al", "O", "Al", "Al", "O", "O", "O", "O", "Al", "O", "O", "Al", "O", "H", "H", "O", "H", "H", "O", "H", "H", "Al", "Al", "O", "O", "O", "O", "O", "Al", "O", "Al", "Al", "O", "O", "Al", "O", "Al", "Al", "Al", "O", "Al", "O", "O", "Al", "O", "O", "Al", "Al", "O", "Al", "O", "Al", "Al", "Al", "Al", "Al", "O", "O", "O", "O", "O", "O", "O", "H", "O", "O", "O", "O", "O", "H", "O", "O", "H", "O", "H", "O", "H", "H", "H", "Cl", "H", "H"], "positions": [[1.776, 5.05, 4.104], [1.059, 2.227, 4.485], [7.309, 9.059, 3.923], [9.895, 2.857, 3.856], [2.843, 6.349, 4.106], [8.641, 10.293, 4.097], [2.407, 3.369, 4.13], [9.449, 4.684, 4.081], [7.394, 1.112, 4.008], [9.609, 8.793, 4.656], [0.419, 4.942, 5.326], [3.141, 7.388, 5.432], [5.21, 2.731, 4.013], [3.776, 9.044, 5.201], [1.708, 0.529, 4.281], [8.071, 7.672, 4.858], [9.387, 0.712, 5.424], [8.473, 2.212, 4.85], [3.864, 3.176, 5.336], [5.698, 9.097, 4.78], [2.936, 10.63, 5.5], [1.593, 7.613, 6.329], [4.031, 1.361, 5.509], [7.882, 4.029, 4.639], [8.667, 6.339, 3.703], [10.305, 8.272, 6.16], [9.011, 7.104, 6.36], [6.329, 7.542, 5.528], [4.096, 6.629, 6.674], [0.954, 4.024, 6.782], [0.801, 2.328, 6.245], [0.226, 0.58, 6.739], [2.728, 4.054, 6.619], [5.694, 1.061, 4.626], [6.879, 4.149, 6.114], [1.936, 10.629, 6.955], [9.971, 9.604, 7.252], [5.972, 10.427, 5.972], [5.134, 4.168, 6.174], [5.875, 6.843, 7.183], [7.274, 5.504, 7.122], [7.605, 2.534, 6.503], [4.009, 4.947, 7.604], [0.467, 5.129, 2.828], [0.559, 4.656, 2.0], [9.216, 6.821, 3.071], [5.081, 10.394, 3.52], [5.632, 10.403, 2.731], [5.85, 3.325, 3.611], [9.748, 10.666, 2.761], [9.607, 0.713, 2.198], [1.074, 0.032, 3.696], [8.968, 5.993, 7.783], [1.763, 7.224, 8.061], [10.026, 4.492, 7.89], [5.293, 5.73, 8.624], [2.53, 5.734, 8.576], [9.813, 1.311, 8.264], [0.06, 7.079, 8.519], [5.978, 10.041, 7.674], [4.184, 3.247, 8.518], [10.22, 4.347, 9.691], [2.716, 10.364, 8.514], [8.651, 5.617, 9.672], [2.429, 8.641, 8.921], [9.049, 9.954, 8.776], [6.143, 8.325, 8.221], [8.009, 1.758, 8.029], [6.184, 2.693, 10.616], [0.446, 1.641, 9.909], [4.515, 10.519, 8.612], [4.797, 5.631, 11.293], [2.099, 11.704, 9.461], [6.875, 2.53, 9.055], [3.168, 2.688, 9.898], [3.545, 4.252, 10.878], [8.52, 8.438, 9.644], [6.763, 8.287, 9.925], [2.622, 8.352, 10.714], [7.592, 0.014, 8.197], [8.742, 2.806, 12.064], [-0.773, 2.913, 10.545], [2.317, 5.355, 10.305], [4.812, -0.015, 10.44], [7.881, 10.752, 11.352], [9.862, 7.123, 10.285], [7.57, 5.667, 11.166], [1.16, 12.132, 11.702], [10.988, 5.643, 10.667], [3.293, 6.757, 10.969], [3.56, -0.939, 11.171], [7.363, 1.754, 11.676], [8.374, 4.507, 12.428], [8.811, 6.939, 11.824], [1.804, 11.413, 11.814], [1.45, 3.344, 9.589], [9.714, 2.029, 13.278], [4.658, 1.738, 10.686], [6.23, 4.417, 10.998], [6.257, 6.896, 10.86], [5.071, 2.851, 8.407], [9.406, 10.809, 10.381], [0.802, 8.332, 11.037], [0.382, 9.196, 11.206], [6.385, 9.946, 10.638], [9.289, 11.994, 13.795], [8.276, 9.834, 12.777], [5.997, 5.13, 8.914], [7.593, 9.639, 13.427], [10.99, 1.57, 12.5], [4.975, 5.783, 13.459], [8.584, 7.766, 12.282], [9.032, 5.017, 12.924]], "held_atoms": [0, 1, 2, 3, 4, 5, 6, 7, 8, 9, 10, 11, 12, 13, 14, 15, 16, 17, 18, 19, 20, 21, 22, 23, 24, 25, 26, 27, 28, 29, 30, 31, 32, 33, 34, 35, 36, 37, 38, 39, 40, 41, 42, 43, 44, 45, 46, 47, 48, 49, 50, 51], "kicked_atoms": [71, 110], "direction_of_the_kick": [0, 0, 1], "moves_of_over_0.2_Å_by_the_end_of_the_trial_at_20.39_eV": {"O 56": [0.15, 0.06, 0.35], "O 60": [-0.03, 0.18, 0.29], "Al 71": [-0.45, -0.34, 4.03], "Al 74": [-0.16, -0.14, -0.01], "O 75": [-1.04, -0.48, 0.23], "Al 78": [-0.15, 0.13, 0.27], "Al 82": [-0.01, 0.21, 0.39], "O 87": [-0.07, -0.21, 0.0], "O 88": [-0.09, -0.06, 0.19], "O 89": [-0.42, 0.2, 0.58], "O 91": [0.07, 0.0, 0.2], "O 92": [0.32, 0.08, 0.17], "O 93": [0.09, 0.11, 0.18], "O 95": [-0.14, -0.23, -0.33], "O 98": [0.22, -0.09, 0.38], "O 99": [0.35, 0.1, 0.03], "H 100": [-0.01, 0.21, 0.31], "O 102": [-0.16, 0.23, 0.04], "H 103": [-0.21, 0.22, -0.16], "H 105": [0.01, -0.18, -0.11], "H 107": [-0.27, 0.31, 0.46], "Cl 110": [-0.27, -0.21, 6.0], "H 112": [0.43, 0.07, -0.02]}}, "notes_on_the_results": {"doubts": ["A kick of 17.75 eV already tears Cl off the Al, which stays. So the kick that the Al needs doesn't show how strongly it's held."]}, "run_times": ["r²SCAN relaxation in VASP (113 atoms): 317 s on 32 vCPUs (AMD EPYC).", "single point in VASP (r²SCAN), 6 runs (111 to 113 atoms): 53 to 1,503 s each on 32 vCPUs (AMD EPYC).", "single points of a free atom or molecule in VASP, in several spin states (r²SCAN), 3 runs (2 atoms): 40 to 68 s each on 16 vCPUs (AMD EPYC).", "a leg of a r²SCAN trajectory in VASP, 10 runs (113 atoms): 2,681 to 4,919 s each on 32 vCPUs (AMD EPYC, Intel Xeon).", "single points in VASP (r²SCAN, r²SCAN+rVV10, PBEsol, RPBE), 2 runs (111 to 113 atoms): 119 to 267 s each on 32 vCPUs (AMD EPYC).", "single points of a free atom or molecule in VASP, in several spin states (r²SCAN, r²SCAN+rVV10, PBEsol, RPBE) (2 atoms): 112 s on 16 vCPUs (AMD EPYC).", "r²SCAN single point in VASP, with Bader's charges by critic2 (113 atoms): 69 s on 32 vCPUs (AMD EPYC).", "single points in VASP (r²SCAN, HSE06), 2 runs (111 to 113 atoms): 351 to 1,074 s each on 32 vCPUs (AMD EPYC, Intel Xeon).", "single points of a free atom or molecule in VASP, in several spin states (r²SCAN, HSE06) (2 atoms): 43 s on 16 vCPUs (AMD EPYC)."]}